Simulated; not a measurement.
{"formula": "SbAsSe3", "space_group": "Pnma", "property": "point defect", "of": {"defect": "interstitial As"}, "method": {"name": "r²SCAN+rVV10 supercell at one k-point, searched from several starting structures in PBEsol, corrected for its size, and set against HSE06's band edges", "program": "VASP 6.6.1, with our DFT code for the band edges and the permittivity, and pydefect 0.10.1 for the correction"}, "notes": ["Charges from +3 to +1 were calculated, in a supercell of 60 atoms whose images lie 9.6 Å apart. There, at one mean-value k-point, away from Γ, VASP relaxed 14 defect structures with PBEsol, and then, with r²SCAN+rVV10, the best at each charge that the defect held. A relaxation stops, often at its first step in the second functional, once it is predicted to gain under 4 meV more in the first or 8 meV in the second, and that gain is counted. One that runs out of steps may have up to 50 meV left. The size correction (after Kumagai and Oba) uses a static permittivity of 23 to 132 by axis.", "Only its likeliest places were calculated, so a lower one may have been missed. Only the nearest neighbours are listed, so longer bonds may be left out.", "The remaining notes are on the crystal's structure and ground state.", "Without spin–orbit coupling, a narrow gap in r²SCAN+rVV10 of a compound of Sb, Te, Hg or Tl can be too wide as well as too narrow."], "caution": "Some of these results are doubtful; see the notes after them.", "values": {"host_band_gap_eV": 0.93, "stable_charges": [3, 1], "further_charges_may_be_stable": true, "transition_levels": [{"charges": "+3/+1", "above_valence_band_eV": 0.8, "below_conduction_band_eV": 0.13}], "formation_energy_with_fermi_level_at_valence_band_top_eV": {"+3": -0.37, "+1": 1.23}, "formation_energy_with_fermi_level_in_mid_gap_eV": 1.03, "growth_for_these_energies": {"favours_the_defect": "most", "chemical_potentials_from_elements_at_0_K_eV": {"As": 0.0}, "in_equilibrium_with": ["the phases into which the crystal would decompose, in its place", "elemental As"]}, "opposite_growth": {"chemical_potentials_from_elements_at_0_K_eV": {"As": -0.33}, "in_equilibrium_with": ["the phases into which the crystal would decompose, in its place", "solid As₂Se₃ from the Materials Project", "solid Sb₂Se₃ from the Materials Project", "solid SbSe₂ (structure by analogy)"], "adds_to_formation_energy_eV": 0.33}}, "structure": {"cell": {"a": 9.62, "b": 3.872, "c": 13.866}, "sites": [["Sb", "4c", 0.0293, 0.25, 0.1361], ["As", "4c", 0.1468, 0.25, 0.555], ["Se", "4c", 0.1656, 0.25, 0.9725], ["Se", "4c", 0.2991, 0.25, 0.7099], ["Se", "4c", 0.5023, 0.25, 0.1199]], "relaxed_in": "r²SCAN+rVV10", "starting_structure": "a calculated one from the Alexandria database"}, "ground_state": {"method": "r²SCAN+rVV10", "program": "our DFT code", "energy_above_hull_meV_per_atom": 14, "magnetic_order": "none"}, "notes_on_the_results": {"notes": ["Aligned by the mean electrostatic potential, HSE06's valence-band top lies 0.14 eV below r²SCAN+rVV10's, and its conduction-band bottom 0.14 eV above r²SCAN+rVV10's, whose gap is 0.65 eV with the supercell's settings. These values leave out spin–orbit coupling, which narrows the ground state's gap by 0.03 eV. Unless it is said below, a deep level stays put while those edges move, so its depth changes by that edge's shift.", "The level (+3/+1) takes more than one electron at once (negative U), and there the charge +2 lies 0.12 eV higher by a hydrogen-like estimate.", "At a charge of +3, it has 4 Se at 2.41 to 2.91 Å. At a charge of +1, it has 2 Se at 2.32 to 2.46 Å and 2 Sb at 2.70 to 2.82 Å, and one Sb atom has moved 0.9 Å away from it.", "These energies put the crystal 14 meV per atom above its competing phases of other formulas, which is within the functional's error, so it is taken as level with them, which narrows the chemical potentials' range or fixes them.", "No run was made at a negative charge, since the search stops where PBEsol shows no level of the defect's own for more electrons, so such a state isn't ruled out. The search stops at a charge of +3, though the defect has more electrons to lose. So a level may be missing, and the formation energy too high where the Fermi level is low.", "No charge more negative than +1 was calculated. The defect may rearrange again to take more carriers, so which of those are stable isn't known.", "These numbers aren't settled, and are only for information. With the Fermi level at the valence-band top, the formation energy came out at 2.17 eV at a charge of 0. Counted from the valence-band top, the runs put the level (+1/0) at 0.93 eV.", "With the Fermi level less than 0.12 eV above the valence-band top its energy is below zero, so it would form until it had pushed the Fermi level back."], "on_the_method": {"known_error": "This sort of defect wasn't checked systematically, but donors' levels deeper than 0.1 eV were 0.4 eV from measured ones on average, and anion vacancies' 0.6 eV; formation energies were 0.5 eV off for Schottky and Frenkel pairs, nearly all in halides, and a like calculation of neutral oxygen vacancies was 0.8 eV off."}}, "run_times": {"this_property": ["Our DFT code, r²SCAN single point, 2 runs (20 atoms): 14 s (20 k-points) and 42 s (72 k-points) on 4 vCPUs.", "Our DFT code, r²SCAN single point with band energies (20 atoms, 48 k-points, bands at 75 k-points): 3 s on one H100 GPU.", "Our DFT code, r²SCAN single point with band energies, 4 runs (20 atoms, 48 k-points): from 17 s (bands at 17 k-points) to 67 s (bands at 24 k-points) on 4 vCPUs, summing to 2.1 min.", "Our DFT code, HSE06 single point with band energies (20 atoms, 32 k-points, bands at 9 k-points): 10 min on 32 vCPUs (Intel Xeon).", "Our DFT code, r²SCAN single point with band energies (20 atoms, 48 k-points, bands at 4 k-points): 35 s on 4 vCPUs (Intel Xeon 6975P-C).", "Our DFT code, r²SCAN DFPT Γ-point phonons, permittivity and Born charges with their ground state (20 atoms, 72 k-points, further k-points of its own for the field's response): 14 s on one H100 GPU.", "pydefect, finite-size charge corrections, 17 runs: 2 to 4 s each on 4 vCPUs (AMD EPYC), summing to 52 s.", "Its runs, timed or not, include those on the perfect crystal, and any on an element, but not those behind its hull of competing phases."]}}